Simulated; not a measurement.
{"formula": "K6U2Mo4O21", "space_group": "P-1", "property": "spin–orbit splittings at the band edges", "method": {"name": "r²SCAN with spin–orbit coupling", "program": "dft", "known_error": "In our tests on 11 semiconductors with no atom heavier than tellurium, r²SCAN's split-off energies were typically 5% under the measured ones (in Carrier and Wei, arXiv:cond-mat/0403409), while its gaps are usually too narrow, and its spin splittings have had only one test against measurement (Sakano et al., arXiv:1205.3005)."}, "notes": ["The bands, and so the gap, were made self-consistent with spin–orbit coupling, with no atom moved.", "The crystal has an inversion, which with time reversal keeps every level twofold, so no band's spins are split.", "Coordinates of k are in the reciprocal axes of the conventional cell.", "The remaining notes are on the crystal's structure and ground state.", "Where empty 5f levels set the gap, that in r²SCAN can be far narrower than a hybrid functional's, and we haven't tested it against measurement.", "With spin–orbit coupling a gap in r²SCAN is usually too narrow, so it needn't be nearer the real one than the gap without."], "caution": "The crystal's structure or ground state is in some doubt; see the notes after the results.", "structure": {"cell": {"a": 7.912, "b": 7.824, "c": 10.382, "alpha": 84.42, "beta": 72.15, "gamma": 80.91}, "sites": [["K", "2i", 0.163, 0.7949, 0.4744], ["K", "2i", 0.2747, 0.0954, 0.1626], ["K", "2i", 0.3938, 0.4315, 0.7757], ["U", "2i", 0.2189, 0.9835, 0.8155], ["Mo", "2i", 0.1501, 0.6502, 0.11], ["Mo", "2i", 0.3641, 0.2438, 0.4694], ["O", "1a", 0, 0, 0], ["O", "2i", 0.0736, 0.9391, 0.7203], ["O", "2i", 0.0868, 0.2815, 0.818], ["O", "2i", 0.1966, 0.1508, 0.4345], ["O", "2i", 0.1956, 0.4271, 0.1271], ["O", "2i", 0.2317, 0.7048, 0.9316], ["O", "2i", 0.2697, 0.7401, 0.1979], ["O", "2i", 0.2994, 0.4645, 0.4937], ["O", "2i", 0.3747, 0.0384, 0.8975], ["O", "2i", 0.4102, 0.141, 0.6195], ["O", "2i", 0.4375, 0.7763, 0.6722]], "relaxed_in": "r²SCAN", "starting_structure": "a measured one from the Crystallography Open Database"}, "values": {"r²SCAN_gap_without_the_coupling_eV": 2.56, "r²SCAN_gap_with_the_coupling_eV": 2.16, "valence_top_at": "zone-boundary point k = (0, 0, 0.5)", "conduction_bottom_at": "Γ", "valence_spin_splitting_meV": 0, "valence_spin_splitting_coefficient_α_eV_Å": 0, "conduction_spin_splitting_meV": 0, "conduction_spin_splitting_coefficient_α_eV_Å": 0}, "ground_state": {"method": "r²SCAN", "program": "dft", "energy_above_hull_meV_per_atom": 0, "magnetic_order": "none"}, "notes_on_the_results": {"notes": ["Without the coupling, the conduction edge at the zone-boundary point k = (0, 0.5, 0.5) has three levels within 57 meV. With it, the second pair of levels there lies 51 meV higher than the first, and the third 160 meV higher. The closest fit to one threefold level has a split-off energy of 128 meV, with the reverse of the coupling's sign in p orbitals. That doesn't count as a value, since they may be unrelated f levels of U.", "Without the coupling, the valence edge isn't a threefold level that lies clear of the other bands, so it gets no split-off energy.", "The remaining notes are on the crystal's structure and ground state.", "The ground state's band edges weren't searched for again with spin–orbit coupling, so its gap with that may be too wide."]}, "run_times": {"this_property": ["r²SCAN+SOC single point with band energies (33 atoms, 18 k-points, with a search for the band edges over many further k-points): 37 s on 16 vCPUs (AMD EPYC)."]}}